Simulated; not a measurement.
{"formula": "Eu2Pt2O7", "space_group": "Fd-3m", "property": "Bader charges", "method": {"name": "r²SCAN, with Bader's analysis of the density", "program": "our DFT code", "known_error": "In our tests on over 100 crystals, our DFT code's and VASP's mean charges of an element differed by 0.01 e in the median, and by about 0.3 e at most, in perchlorates, where our DFT code's match a calculation with all the electrons."}, "notes": ["Sites are numbered by element in the order of the structure's list, and are given only where an element's atoms differ by 0.05 e or more.", "A Bader charge is not an oxidation state: in a salt it's usually smaller, and in an alloy it also counts how the atoms share the space.", "Our own script averages the atoms' charges, and gives any maximum of the density on a bond between two like atoms of a non-metal or metalloid to those atoms.", "Electrons between the atoms, as in an electride, count as an atom's unless the density has a maximum there.", "The values leave out spin–orbit coupling.", "The remaining notes are on the crystal's structure and ground state.", "r²SCAN can make the volume of a compound of divalent Eu 5% too small. It also binds trivalent Eu too weakly, by about 0.6 eV for each Eu atom beyond its usual error, in our test against measurement.", "r²SCAN can choose the wrong magnetic order in a metal."], "caution": "The crystal's structure or ground state is in some doubt; see the notes after the results.", "structure": {"origin_choice": 2, "cell": {"a": 10.303}, "sites": [["Eu", "16c", 0, 0, 0], ["Pt", "16d", 0.5, 0.5, 0.5], ["O", "8a", 0.125, 0.125, 0.125], ["O", "48f", 0.4138, 0.125, 0.125]], "relaxed_in": "r²SCAN", "starting_structure": "a calculated one from the Materials Project"}, "values": {"mean_charges_e": {"Eu": 2.1, "Pt": 1.64, "O": -1.07}, "charges_of_unlike_sites_e": {"O1": -1.31, "O2": -1.03}, "mean_basin_volumes_Å3": {"Eu": 14.5, "Pt": 13.1, "O": 11.7}}, "ground_state": {"method": "r²SCAN", "program": "our DFT code", "energy_above_hull_meV_per_atom": 0, "magnetic_order": "ferromagnetic"}, "notes_on_the_results": {"notes": ["The remaining notes are on the crystal's structure and ground state.", "Its Eu has a moment of about 6 μB, which marks it as trivalent, or nearly so. The real trivalent ion has no moment in its ground state, since its orbital moment, which is left out here, cancels its spin. r²SCAN also puts its one empty majority-spin 4f level at or just above the Fermi level, which closes any real gap or makes it far too narrow.", "r²SCAN puts europium's filled 4f states too high, which often closes a gap, and then makes its magnetic order unreliable. In that functional the crystal's electrons nearly fill whole bands, so the real one may well be a semiconductor."]}, "run_times": {"this_property": ["Our DFT code, r²SCAN single point with Bader charges (22 atoms, 432 k-points, spin-polarised): 33 s on 16 vCPUs (AMD EPYC)."]}}